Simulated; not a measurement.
{"formula": "Ba2CoWO6", "space_group": "Fm-3m", "property": "relaxed structure and ground state", "method": {"name": "PBE0", "program": "dft", "in_general": "The crystal is relaxed with density functional theory in a plane-wave PAW code, using PBE0, a hybrid functional with a quarter of exact exchange, with spin. DFT starts from a learned potential's guess (PET-MAD or PET-OMat) where that lies near the starting structure, and from the starting structure too where the guess goes far. A few collinear magnetic orders are tried wherever a moment survives, and the relaxation keeps the starting symmetry unless such an order lowers it. All this is at 0 K, for perfectly ordered crystals, without zero-point energy, spin–orbit coupling, a Hubbard U or long-range dispersion forces. Here r²SCAN relaxes each crystal first and searches its magnetic orders. PBE0 then relaxes it again on a coarser k-mesh, and its energy is corrected to the usual mesh by the change that r²SCAN shows between the two. In HSE06, where we tested it, that leaves an error of about 2 meV per atom in an insulator, and up to 20 in a metal. Where both functionals give a crystal no moments and a gap of over 0.15 eV, and r²SCAN shows that the coarser mesh displaces its structure, that is corrected in the same way.", "caveats": ["The hcp Co that was compared keeps the crystal's symmetry. In our tests in HSE06, a state of its d orbitals with lower symmetry lay up to 0.11 eV per atom below that, though still above fcc Co."]}, "notes": ["The hcp Co that was compared keeps the crystal's symmetry. In our tests in HSE06, a state of its d orbitals with lower symmetry lay up to 0.11 eV per atom below that, though still above fcc Co."], "structure": {"cell": {"a": 8.106}, "sites": [["Ba", "8c", 0.25, 0.25, 0.25], ["Co", "4a", 0, 0, 0], ["W", "4b", 0.5, 0.5, 0.5], ["O", "24e", 0.2633, 0, 0]], "relaxed_in": "PBE0", "starting_structure": "a measured one from the Crystallography Open Database", "before_relaxation": {"space_group": "Fm-3m", "cell": {"a": 8.108}, "sites": [["Ba", "8c", 0.25, 0.25, 0.25], ["Co", "4a", 0, 0, 0], ["W", "4b", 0.5, 0.5, 0.5], ["O", "24e", 0.2625, 0, 0]]}}, "values": {"volume_Å3_per_atom": 13.31, "density_g_per_cm3": 7.65, "formation_energy_eV_per_atom": -2.538, "band_gap_eV": 3.79, "least_direct_gap_eV": 4.31, "magnetic_order": "ferromagnetic", "net_spin_moment_μB_per_formula_unit": 3.0, "largest_atomic_spin_moment_μB": 2.67}, "measured": ["Measured at an unlisted temperature: a = 8.108 Å (Martínez-Lope et al., European Journal of Inorganic Chemistry, page 2463, 2002; COD 4031514). The relaxed volume is 0.1% smaller. In the measured cell, the relaxed fractional coordinates put every atom within 0.01 Å of its measured place."], "notes_on_the_results": {"notes": ["Relaxed Ba₂CoWO₆: space group Fm-3m, 10 atoms in the primitive cell, 13.31 Å³ per atom, 7.65 g/cm³", "Neighbours: Ba has 12 O at 2.87 Å [BaO₁₂ cuboctahedron]. Co has 6 O at 2.13 Å [CoO₆ octahedron]. W has 6 O at 1.92 Å [WO₆ octahedron]. O has 1 W at 1.92 Å, 1 Co at 2.13 Å (W–O–Co 180°) and 4 Ba at 2.87 Å. The shortest Ba–Co distance is 3.51 Å and Ba–W 3.51 Å.", "Formation energy: −2.538 eV per atom, from bcc Ba (space group Im-3m), ferromagnetic fcc Co (space group Fm-3m; PBE0 puts this form 130 meV per atom lower than hcp Co), bcc W (space group Im-3m) and O₂ molecules.", "Magnetism: ferromagnetic, with a net moment of 3.00 μB per formula unit (μ₀M = 0.263 T). The moments within atomic spheres, whose radii are about 0.4 of each atom's shortest bond and so grow with it, are Co 2.67, O 0.03 μB. r²SCAN searched the magnetic orders from 11 collinear starts, and its best with opposed spins was then relaxed in PBE0, as were parallel spins. In PBE0 it lies 0.1 meV per Co below them, which is too little to rank them. The hybrid's coarser k-mesh shifts r²SCAN's own difference between the two by 125 meV per Co, and may shift the hybrid's by much of that. So that difference isn't given as the energy between orders. In r²SCAN itself, the best order with opposed spins lies 1.2 meV per Co above parallel spins.", "r²SCAN had relaxed the crystal to 13.30 Å³ per atom.", "Band gap (PBE0): 3.79 eV, indirect, from X to Γ. Both edges belong to the minority spin. The least direct gap within one spin is 4.31 eV, at X. On this structure r²SCAN's gap is 0.76 eV, and its least direct gap within one spin is 1.40 eV."]}, "run_times": {"this_calculation": ["r²SCAN single point, 17 runs: from 3 s (10 atoms, 5×5×5 k-mesh, light settings) to 74 s (20 atoms, 32 k-points, spin-polarised) on 4 vCPUs, summing to 5.3 min.", "r²SCAN single point, 5 runs (20 atoms, spin-polarised): from 7 s (54 k-points, light settings) to 1.7 min (150 k-points) on 16 vCPUs, summing to 3.5 min.", "r²SCAN relaxation, 4 runs (spin-polarised): from 25 s (10 atoms, 5×5×5 k-mesh, 7 steps) to 3.6 min (20 atoms, 72 k-points, 6 steps) on 16 vCPUs (AMD EPYC), summing to 5.7 min.", "r²SCAN relaxation, with its SCF unconverged (20 atoms, 72 k-points, spin-polarised): 40 s on 16 vCPUs (AMD EPYC).", "PBE0 single point, with its SCF unconverged, 6 runs (spin-polarised): from 15 s (10 atoms, 4×4×4 k-mesh) to 2.1 min (20 atoms, 32 k-points) on 16 vCPUs, summing to 5.6 min.", "PBEsol+U single point, 6 runs (spin-polarised): from 4 s (10 atoms, 16 k-points) to 22 s (20 atoms, 8 k-points) on 4 vCPUs (AMD EPYC), summing to 55 s.", "PBEsol+U search for the lowest filling of the orbitals, 3 runs (spin-polarised, light settings): from 11 s (10 atoms, 16 k-points) to 47 s (20 atoms, 8 k-points) on 4 vCPUs (AMD EPYC), summing to 70 s.", "PBE0 single point, 3 runs (spin-polarised): from 18 s (10 atoms, 4×4×4 k-mesh) to 2.6 min (20 atoms, 32 k-points) on 16 vCPUs (AMD EPYC), summing to 3.5 min.", "PBE0 relaxation, 2 runs (spin-polarised, 5 steps): 1.8 min (10 atoms, 4×4×4 k-mesh) and 20 min (20 atoms, 32 k-points) on 16 vCPUs.", "r²SCAN single point with band energies (10 atoms, 7×7×7 k-mesh, bands at 114 k-points, spin-polarised): 9 s on 16 vCPUs (AMD EPYC).", "r²SCAN single point with band energies (10 atoms, 7×7×7 k-mesh, bands at 9 k-points, spin-polarised): 37 s on 4 vCPUs (AMD EPYC).", "Together these used 11 vCPU-hours."]}}